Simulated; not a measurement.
{"formula": "ScTaS4", "space_group": "C2/m", "property": "spin–orbit splittings at the band edges", "method": {"name": "r²SCAN with spin–orbit coupling", "program": "dft", "known_error": "In our tests on 11 semiconductors with no atom heavier than tellurium, r²SCAN's split-off energies were typically 5% under the measured ones (in Carrier and Wei, arXiv:cond-mat/0403409), while its gaps are usually too narrow, and its spin splittings have had only one test against measurement (Sakano et al., arXiv:1205.3005)."}, "notes": ["The bands, and so the gap, were made self-consistent with spin–orbit coupling, with no atom moved.", "The crystal has an inversion, which with time reversal keeps every level twofold, so no band's spins are split."], "caution": "The crystal's structure or ground state is in some doubt; see the notes after the results.", "structure": {"cell": {"a": 13.129, "b": 3.543, "c": 6.21, "beta": 118.15}, "sites": [["Sc", "2a", 0, 0, 0], ["Ta", "2d", 0, 0.5, 0.5], ["S", "4i", 0.1239, 0, 0.7782], ["S", "4i", 0.3781, 0, 0.6947]], "relaxed_in": "r²SCAN+rVV10", "starting_structure": "a calculated one from the Alexandria database"}, "values": {"r²SCAN_gap_without_the_coupling_eV": 0.25, "r²SCAN_gap_with_the_coupling_eV": 0.22, "valence_top_at": "Γ", "conduction_bottom_at": "Γ", "valence_split_off_energy_eV": 0.13, "valence_spin_splitting_meV": 0, "valence_spin_splitting_coefficient_α_eV_Å": 0, "conduction_spin_splitting_meV": 0, "conduction_spin_splitting_coefficient_α_eV_Å": 0}, "ground_state": {"method": "r²SCAN+rVV10", "program": "dft", "energy_above_hull_meV_per_atom": 20, "magnetic_order": "none"}, "notes_on_the_results": {"notes": ["Without the coupling, the valence edge at Γ has three levels within 165 meV. With it, the second pair of levels there lies 58 meV lower than the first, and the third 225 meV lower. That fits one threefold level which the crystal field has split, with a split-off energy of 125 meV, though the levels' orbitals weren't examined.", "Without the coupling, the conduction edge isn't a threefold level that lies clear of the other bands, so it gets no split-off energy.", "The remaining notes are on the crystal's structure and ground state.", "In r²SCAN+rVV10, a gap as narrow as this crystal's is often half the real one, or less."]}, "run_times": {"this_property": ["r²SCAN single point, 2 runs (6 atoms): 6 s (64 k-points) and 10 s (288 k-points) on 4 vCPUs (AMD EPYC).", "r²SCAN single point with band energies (6 atoms, 200 k-points, bands at 284 k-points): 7 s on 16 vCPUs (AMD EPYC).", "r²SCAN single point with band energies, 2 runs (6 atoms, 200 k-points): 10 s (bands at 32 k-points) and 10 s (bands at 15 k-points) on 4 vCPUs (AMD EPYC).", "r²SCAN+SOC single point with band energies (6 atoms, 135 k-points, with a search for the band edges over many further k-points): 9 s on 16 vCPUs (AMD EPYC).", "Together these used 6.7 vCPU-minutes."]}}